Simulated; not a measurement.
{"formula": "CsLiAg2Cl4", "space_group": "I-42m", "property": "effective masses", "method": {"name": "r²SCAN+rVV10 without spin–orbit coupling or phonons, as the bare bands' conductivity masses, averaged over each edge's carriers at 300 K", "program": "The DFT code and BoltzTraP2 26.3.1", "known_error": "In our tests against HSE06 with spin–orbit coupling, r²SCAN's mean masses were 8% off for the electrons of 12 semiconductors and 13% off for the holes of nine, which were mostly too light."}, "notes": ["A carrier's mass is the harmonic mean over directions.", "The distance to the next band is the least at one k-point, among the states within 0.1 eV of the edge.", "Coordinates of k are in the reciprocal axes of the conventional cell.", "The remaining notes are on the crystal's structure and ground state.", "r²SCAN+rVV10 puts Cu's and Ag's filled d levels too high, so such a compound's gap is typically 1 to 2 eV too narrow, and can close."], "values": {"electron_mass_mₑ": 0.42, "electron_masses_by_direction_mₑ": {"in the ab plane": 0.36, "along c": 0.59}, "electron_density_of_states_mass_mₑ": 0.42, "effective_density_of_conduction_states_at_300_K_per_cm3": 6.9e+18, "conduction_bottom_at": "Γ", "distance_to_the_next_conduction_band_eV": 2.44, "hole_mass_mₑ": 1.7, "hole_masses_by_direction_mₑ": {"in the ab plane": 1.4, "along c": 2.4}, "hole_density_of_states_mass_mₑ": 1.6, "effective_density_of_valence_states_at_300_K_per_cm3": 5e+19, "valence_top_at": "zone-boundary point k = (0, 0, 1)", "distance_to_the_next_valence_band_eV": 0.72}, "structure": {"cell": {"a": 6.934, "c": 8.631}, "sites": [["Cs", "2a", 0, 0, 0], ["Li", "2b", 0, 0, 0.5], ["Ag", "4d", 0, 0.5, 0.25], ["Cl", "8i", 0.1921, 0.1921, 0.3398]], "relaxed_in": "r²SCAN+rVV10", "starting_structure": "a calculated one from the Alexandria database"}, "ground_state": {"method": "r²SCAN+rVV10", "program": "dft", "energy_above_hull_meV_per_atom": 53, "magnetic_order": "none"}, "run_times": {"this_property": ["r²SCAN+rVV10 single point with band energies, 3 runs (8 atoms, 75 k-points): from 13 s (bands at 40 k-points) to 25 s (bands at 73 k-points) on 4 vCPUs (Intel Xeon), summing to 51 s.", "r²SCAN+rVV10 single point with band energies, 3 runs (8 atoms, 75 k-points): from 6 s (bands at 188 k-points) to 33 s (bands at 320 k-points) on 16 vCPUs, summing to 55 s.", "BoltzTraP2, band interpolation and Boltzmann transport (8 atoms, 3 bands, 280 irreducible k-points): 10 s on 4 vCPUs (AMD EPYC).", "Together these used 19 vCPU-minutes."]}}